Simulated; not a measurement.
{"formula": "NaTlMnBr4", "space_group": "P2_1/m", "property": "relaxed structure and formation energy", "method": {"name": "r²SCAN+U+rVV10 (U = 1.7 eV on Mn)", "program": "our DFT code", "known_error": "On oxides and halides with a U in our tests, it missed measured formation enthalpies by 0.03 eV per atom and volumes by 2% on average. Its competing phases and elements may have used any of our builds. Put on one zero, their energies agreed within 0.13 meV per atom in nine of ten, but about one magnetic run in fifty ended in another state."}, "notes": ["A learned potential took the relaxation's first steps, and DFT finished it. No distortion of lower symmetry was looked for, except any that an order of spins or orbitals brings, so the crystal may be unstable against one.", "The values with spin–orbit coupling rest on a further run, with no atom moved and the spins started along c. All the others leave it out. In our tests on six compounds, our DFT code and VASP differed by 0.01 eV per atom on average in the coupling's effect on the formation energy.", "The hull is built from a list of measured and predicted phases of these elements, in the same method. Most of those were relaxed by a learned potential and then loosely by DFT, which in a few left the potential's cell as it was.", "The energies of the metals with a U, and of O₂, F₂ and Cl₂, each have a shift that is fitted to measured formation enthalpies.", "A label such as Br1 counts that element's sites, in the structure's order.", "The formation energy is relative to bcc Na, hcp Tl, Mn's fitted energy and solid Br₂.", "Our list of phases has no other structure of this formula, so none was compared.", "Its gap is called direct or indirect in the zone of the magnetic cell, which is twice as large as the crystal's primitive cell and folds its bands.", "In our tests on five chlorides and bromides, the gap in r²SCAN with a U was up to 1.5 eV too narrow.", "With spin–orbit coupling a gap in r²SCAN+U+rVV10 is usually too narrow, so it needn't be nearer the real one than the gap without.", "r²SCAN+U+rVV10 can choose the wrong magnetic order, or give one to a crystal that really has none."], "structure": {"cell": {"a": 7.055, "b": 7.326, "c": 8.757, "beta": 107.1}, "sites": [["Na", "2e", 0.2259, 0.25, 0.0609], ["Tl", "2e", 0.2258, 0.25, 0.5526], ["Mn", "2e", 0.7669, 0.25, 0.1778], ["Br", "2e", 0.5368, 0.25, 0.9019], ["Br", "2e", 0.5784, 0.25, 0.3773], ["Br", "4f", -0.013, 0.0075, 0.7748]], "relaxed_in": "r²SCAN+U+rVV10 (U = 1.7 eV on Mn)", "before_relaxation": {"source": "a calculated one from the Alexandria database", "space_group": "P2_1/m", "cell": {"a": 7.286, "b": 7.599, "c": 8.908, "beta": 106.84}, "sites": [["Na", "2e", 0.223, 0.25, 0.0582], ["Tl", "2e", 0.2352, 0.25, 0.5575], ["Mn", "2e", 0.7596, 0.25, 0.1769], ["Br", "2e", 0.5397, 0.25, 0.9068], ["Br", "2e", 0.5613, 0.25, 0.3615], ["Br", "4f", 0.0062, 0.0008, 0.7749]]}}, "values": {"formation_energy_eV_per_atom": -1.268, "energy_above_hull_meV_per_atom": 74, "band_gap_eV": 3.94, "gap_is_direct": false, "least_direct_gap_eV": 4.05, "density_g_per_cm3": 4.62, "volume_Å3_per_atom": 30.9, "magnetic_order": "antiferromagnetic", "kind_of_order_is_decided_in_this_method": true, "net_moment_μB_per_formula_unit": 0.0, "formation_energy_with_spin_orbit_eV_per_atom": -1.24, "band_gap_with_spin_orbit_eV": 3.59, "dimensions_of_bonding": 3, "is_polar": false, "nearest_neighbours_Å": {"Mn–Br": 2.48, "Na–Br": 2.92, "Tl–Br": 3.2}, "neighbours": {"Na": "6 Br (1 at 2.92, 2 at 3.03 and 3 at 3.13 Å) [NaBr₆ trigonal prism]", "Tl": "6 Br at 3.20 to 3.42 Å [distorted TlBr₆ trigonal prism; 2 more Br at 3.90 Å]", "Mn": "4 Br (1 at 2.48, 1 at 2.49 and 2 at 2.51 Å) [MnBr₄ tetrahedron, angles 97 to 113°]", "Br1": "1 Mn at 2.48 Å, 1 Na at 2.92 Å and 1 Tl at 3.20 Å", "Br2": "1 Mn at 2.49 Å, 1 Na at 3.13 Å and 1 Tl at 3.29 Å", "Br3": "1 Mn at 2.51 Å, 2 Na at 3.03 and 3.13 Å and 2 Tl at 3.39 and 3.42 Å"}, "shortest_distances_of_other_pairs_Å": {"Na–Mn": 3.65, "Tl–Mn": 3.87}, "lowest_mixture_of_other_formulas": [{"formula": "TlMnBr3", "space_group": "Pnma", "share_of_atoms": 0.714, "formation_energy_eV_per_atom": -1.159, "structure_is_by_analogy": true}, {"formula": "NaBr", "space_group": "Fm-3m", "share_of_atoms": 0.286, "formation_energy_eV_per_atom": -1.8, "structure_is_from": "the Materials Project"}], "energy_above_that_mixture_meV_per_atom": 74}, "notes_on_the_results": {"notes": ["Through its 6 Br, Na shares faces with 2 Tl, edges with 2 Na and 2 Mn, and corners with 4 Tl and 2 Mn. Through its 6 Br, Tl shares faces with 2 Na, edges with 2 Tl and 1 Mn, and corners with 4 Na and 4 Mn. Through its 4 Br, Mn shares edges with 2 Na and 1 Tl, and corners with 2 Na and 4 Tl.", "Occupations of the d shells' natural orbitals, out of 1 for each spin, with U = 1.7 eV on Mn: Mn, majority 1.00 × 3, 0.99 × 2 and minority 0.09, 0.08, 0.07, 0.04 × 2."]}, "run_times": {"relaxation_and_ground_state": ["The learned potential PET-OMat, first guess at the structure, which DFT may not use (14 atoms): 9 s on 4 vCPUs (AMD EPYC).", "Our DFT code, r²SCAN+U+rVV10 single point, 5 runs (14 atoms, spin-polarised): from 8 s to 12 s (both of those: 16 k-points, light settings) on 4 vCPUs, summing to 46 s.", "Our DFT code, r²SCAN+U+rVV10 single point, 8 runs (28 atoms, spin-polarised, light settings): from 5 s to 14 s (both of those: 12 k-points) on 16 vCPUs, summing to 72 s.", "Our DFT code, r²SCAN+U+rVV10 relaxation, 4 runs (spin-polarised): from 15 s (14 atoms, 96 k-points, 2 steps) to 39 s (28 atoms, 48 k-points, 2 steps) on 16 vCPUs (Intel Xeon), summing to 95 s.", "Our DFT code, r²SCAN+U+rVV10 single point with band energies, 4 runs (28 atoms, spin-polarised): from 21 s (12 k-points, bands at 13 k-points) to 65 s (48 k-points, bands at 77 k-points) on 16 vCPUs, summing to 2.9 min.", "Our DFT code, r²SCAN+U+rVV10+SOC single point with band energies, 2 runs (28 atoms, 12 k-points): 62 s (with a search for the band edges over many further k-points) and 67 s (bands at 13 k-points) on 16 vCPUs (Intel Xeon).", "Together these used 2.2 vCPU-hours."]}}